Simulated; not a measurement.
{"material": "amorphous SiO₂/largely crystalline HfO₂ with an oxide layer of 75% Pb and 25% Sr", "family": "dipole layers between amorphous silica and largely crystalline hafnia", "design": {"dopant": "Pb", "codopant": "Sr", "share": 25}, "added_cations_1e14_per_cm2": {"Pb": 5.44, "Sr": 1.81}, "method": "Learned potentials made this structure. NEP89 quenched the two films, and PET-MAD relaxed them, and then, with every mass set to 25 u, melted the middle of the stack at 5000 K, held it at 3200 K for 4.5 ps, cooled it to 1400 K in 9 ps and then to 100 K, and relaxed it. r²SCAN at 500 eV (PAW, Γ point, dipole correction) then relaxed it for up to 12 steps, towards 0.12 eV/Å. Atoms tagged 0 stayed where the potentials put them, and those tagged 2 moved as one body. The undoped stacks' and crystalline oxides' values were calculated beforehand in the DFT code, with the same PAW files. A threshold shift is the vacuum step of a blank, which is the same stack with a layer of HfO₂, less this stack's.", "check_against_measurements": "This method missed its check: for six elements, differences between mean shifts were 0.32 V off, where 0.25 was allowed and predicting no change gives 0.44. That supports a large change's direction, and not its size. The other quantities are unchecked. No measured shift was compared for Pb. Measured with Sr alone, in other stacks: the most negative of five caps of unknown dose (Kirsch et al., Applied Physics Letters, 2008), whose shifts were 0.25 to 0.6 V in size (Sivasubramani et al., VLSI Symposium 2007).", "limits": "There is no silicon channel, gate metal or fixed charge, and the layer was put at the interface by hand. The potentials have no explicit long-range electrostatics. PET-MAD's energies favour large dipoles more than r²SCAN's do, so it probably exaggerates differences between layers. The slab's free faces can set its gap. The melt's height is fixed by an assumed volume for each oxide, which the added thickness mostly repeats.", "note": "This is one small glass. Its step scatters from glass to glass by 0.6 to 1.2 V, depending on the layer, so only the mean of many is a prediction. A state's shares are as the DFT code divides it among the atoms, and another division would give other shares.", "zero_of_the_shifts": "The blank only adds HfO₂ to HfO₂, which should shift nothing, yet its vacuum step lies 0.26 ± 0.05 V from that of the stack with no layer, for an unknown cause. So the zero of these shifts is unsure by about that much, and those from the blank were mostly more negative than the measured ones.", "threshold_shift_of_all_cells_V": {"mean": -1.01, "standard_error": 0.082, "cells": 128, "mean_from_the_stack_with_no_layer": -0.745}, "r2SCAN": {"vacuum_step_hafnia_less_silica_eV": -0.869, "slab_gap_eV": 3.419, "highest_filled_state_shares": {"Si": 0.0, "O": 0.94, "Hf": 0.04, "Sr": 0.0, "Pb": 0.01}, "lowest_empty_state_shares": {"Si": 0.01, "O": 0.4, "Hf": 0.07, "Sr": 0.02, "Pb": 0.5}, "threshold_shift_V": -0.736, "largest_force_left_eV_per_angstrom": 0.082, "dopants": {"Pb": {"effective_coordination_number": 3.72, "oxygen_bond_angstrom": 2.369, "share_of_its_oxygens_on_Si": 0.35, "share_of_its_oxygens_on_Hf": 0.7}, "Sr": {"effective_coordination_number": 4.68, "oxygen_bond_angstrom": 2.582, "share_of_its_oxygens_on_Si": 0.45, "share_of_its_oxygens_on_Hf": 0.64}}, "Si_O_Si_bridges": 44, "oxygens_on_one_Si": 8, "O_O_bonds": 0}, "structure_from_the_learned_potentials": {"cell_angstrom": [10.5, 10.5, 30.0], "elements": "Si Si O O Si O O Si O Si Si Si O O O O Si Si O O O O Si O O O O O Si O Si O O O O O Si O Si O Si O O O O O O O O O Si O Si Si Si Si O Si O O O O O Si Si O O O O O O Si O Hf O Hf O O O O O O O O O Hf O Hf Hf O O O O O O Hf Hf O Hf Hf O O O O O O Hf Hf O Hf Hf Hf O O Hf O Hf O O Hf O Hf O O Hf Hf O Hf O O O O O O Hf O O O O Hf O Hf O O O O Sr Pb O Pb Sr Pb O Pb O Pb O O O Pb", "tags": "0110000100011010001011010101101001010110101110000001011100011110110101012221211111212112122112121111211222211121222122222222121122211122112211111111111111111111", "positions_angstrom": [[4.136, 7.156, 6.539], [7.537, 0.34, 11.587], [8.317, 4.388, 11.422], [8.192, 3.64, 8.857], [0.783, 10.255, 6.191], [3.46, 0.611, 9.223], [5.888, 6.121, 8.757], [3.9, 6.669, 11.788], [10.328, 5.417, 8.136], [1.398, 2.364, 6.684], [1.23, 7.497, 6.11], [8.236, 5.496, 12.594], [8.447, 9.555, 11.116], [1.045, 3.868, 6.26], [2.872, 2.847, 10.478], [9.166, 0.664, 9.056], [3.33, 0.616, 7.615], [4.938, 7.411, 9.154], [6.953, 5.359, 13.529], [4.761, 0.127, 7.076], [5.371, 1.067, 13.715], [7.629, 10.49, 19.101], [5.347, 4.935, 7.735], [3.419, 0.625, 11.866], [4.253, 4.158, 8.644], [4.389, 9.218, 13.426], [7.31, 9.97, 7.292], [1.175, 6.377, 10.138], [9.087, 8.069, 11.064], [4.71, 5.647, 6.42], [8.457, 3.153, 10.392], [0.608, 2.029, 8.065], [0.932, 1.259, 5.555], [1.169, 0.781, 10.376], [3.703, 7.352, 8.098], [3.443, 5.361, 10.938], [5.804, 9.42, 7.36], [5.338, 3.624, 11.164], [0.508, 5.728, 14.142], [8.168, 1.87, 6.91], [0.015, 1.514, 9.476], [9.794, 10.191, 6.787], [7.896, 0.532, 13.167], [5.985, 10.325, 11.515], [4.541, 6.354, 13.199], [0.265, 6.257, 5.666], [1.03, 7.616, 7.739], [5.348, 8.243, 6.292], [2.071, 10.156, 7.209], [5.714, 8.797, 8.864], [7.937, 3.423, 7.284], [10.024, 2.72, 10.421], [8.584, 0.428, 7.534], [2.74, 1.244, 10.506], [4.053, 3.983, 10.282], [1.19, 6.858, 11.665], [6.418, 3.913, 7.107], [10.377, 4.962, 6.573], [2.784, 7.264, 5.682], [4.798, 7.517, 10.75], [0.016, 7.981, 11.877], [7.654, 1.795, 10.874], [7.053, 10.302, 15.493], [0.256, 6.779, 8.904], [4.777, 0.038, 12.584], [8.114, 7.024, 11.889], [2.973, 2.084, 6.986], [9.462, 7.588, 9.547], [0.846, 8.879, 5.34], [2.57, 7.661, 11.961], [8.918, 4.305, 6.329], [6.893, 0.989, 14.387], [3.499, 0.328, 24.596], [10.119, 7.326, 23.133], [5.985, 2.077, 22.833], [8.848, 5.276, 20.51], [5.983, 5.576, 22.84], [4.765, 7.156, 21.061], [2.078, 9.335, 16.29], [1.304, 9.385, 19.152], [7.002, 4.893, 17.243], [7.761, 3.457, 19.761], [0.734, 9.075, 22.84], [5.094, 2.586, 18.669], [0.732, 5.577, 22.846], [8.158, 9.955, 17.219], [1.391, 6.926, 17.612], [2.206, 2.077, 24.225], [8.088, 6.657, 17.644], [8.748, 3.825, 24.601], [8.708, 2.082, 22.637], [6.91, 8.249, 17.412], [9.747, 5.698, 18.736], [3.461, 2.084, 22.641], [4.289, 8.763, 18.937], [10.119, 3.826, 23.13], [3.94, 2.032, 20.33], [0.22, 1.912, 18.664], [8.66, 1.654, 19.421], [6.026, 4.373, 18.971], [5.984, 9.076, 22.837], [9.865, 0.798, 20.842], [8.385, 1.573, 17.389], [3.46, 9.074, 22.644], [3.497, 3.826, 24.599], [8.706, 5.575, 22.644], [2.205, 5.575, 24.229], [3.049, 9.441, 20.356], [2.202, 7.234, 20.38], [0.441, 7.528, 19.392], [2.205, 9.075, 24.228], [0.262, 8.055, 16.363], [8.748, 0.329, 24.591], [8.746, 7.326, 24.603], [7.454, 9.075, 24.225], [9.848, 7.054, 20.983], [10.122, 0.327, 23.124], [6.306, 3.825, 24.65], [3.456, 5.575, 22.643], [7.456, 2.077, 24.221], [3.496, 7.325, 24.598], [4.872, 0.327, 23.126], [6.309, 0.328, 24.651], [1.056, 3.825, 24.657], [0.888, 2.132, 20.617], [7.454, 5.575, 24.228], [4.858, 3.943, 20.906], [1.383, 0.384, 17.573], [1.059, 0.327, 24.651], [1.056, 7.328, 24.66], [6.306, 7.327, 24.653], [3.163, 0.681, 18.756], [4.754, 0.218, 20.949], [4.289, 5.509, 18.689], [4.868, 3.826, 23.125], [8.708, 9.072, 22.642], [2.396, 3.423, 20.009], [2.225, 0.737, 20.973], [0.734, 2.078, 22.837], [4.869, 7.324, 23.127], [10.178, 3.793, 21.001], [3.546, 5.732, 20.562], [7.186, 6.07, 19.621], [7.076, 2.497, 14.878], [10.122, 10.048, 16.553], [0.923, 4.752, 15.302], [1.489, 4.092, 17.483], [4.451, 1.202, 16.987], [9.418, 8.289, 18.197], [2.104, 9.345, 13.814], [6.371, 7.734, 14.036], [3.778, 7.514, 17.265], [9.468, 5.49, 13.631], [5.143, 4.032, 13.382], [0.876, 7.322, 14.561], [6.429, 8.684, 20.154], [9.034, 7.056, 15.944], [1.234, 5.603, 12.667], [2.28, 1.853, 16.608], [8.566, 3.454, 16.104]]}, "structure_after_r2SCAN": {"cell_angstrom": [10.5, 10.5, 30.0], "elements": "Si Si O O Si O O Si O Si Si Si O O O O Si Si O O O O Si O O O O O Si O Si O O O O O Si O Si O Si O O O O O O O O O Si O Si Si Si Si O Si O O O O O Si Si O O O O O O Si O Hf O Hf O O O O O O O O O Hf O Hf Hf O O O O O O Hf Hf O Hf Hf O O O O O O Hf Hf O Hf Hf Hf O O Hf O Hf O O Hf O Hf O O Hf Hf O Hf O O O O O O Hf O O O O Hf O Hf O O O O Sr Pb O Pb Sr Pb O Pb O Pb O O O Pb", "tags": "0110000100011010001011010101101001010110101110000001011100011110110101012221211111212112122112121111211222211121222122222222121122211122112211111111111111111111", "positions_angstrom": [[4.136, 7.156, 6.539], [7.403, 0.303, 11.518], [8.161, 4.315, 11.415], [8.192, 3.64, 8.857], [0.783, 10.255, 6.191], [3.46, 0.611, 9.223], [5.888, 6.121, 8.757], [3.803, 6.683, 11.783], [10.328, 5.417, 8.136], [1.398, 2.364, 6.684], [1.23, 7.497, 6.11], [8.058, 5.499, 12.508], [8.325, 9.529, 11.05], [1.045, 3.868, 6.26], [2.785, 2.857, 10.409], [9.166, 0.664, 9.056], [3.33, 0.616, 7.615], [4.938, 7.411, 9.154], [6.756, 5.426, 13.414], [4.761, 0.127, 7.076], [5.222, 1.172, 13.565], [7.013, 10.506, 19.04], [5.347, 4.935, 7.735], [3.285, 0.625, 11.838], [4.253, 4.158, 8.644], [4.236, 9.279, 13.444], [7.31, 9.97, 7.292], [1.131, 6.362, 10.15], [8.996, 8.058, 10.98], [4.71, 5.647, 6.42], [8.379, 3.109, 10.385], [0.608, 2.029, 8.065], [0.932, 1.259, 5.555], [1.123, 0.767, 10.343], [3.703, 7.352, 8.098], [3.388, 5.349, 10.942], [5.804, 9.42, 7.36], [5.242, 3.573, 11.176], [0.28, 5.754, 14.086], [8.168, 1.87, 6.91], [-0.015, 1.533, 9.474], [9.794, 10.191, 6.787], [7.757, 0.545, 13.092], [5.848, 10.294, 11.471], [4.354, 6.388, 13.231], [0.265, 6.257, 5.666], [1.03, 7.616, 7.739], [5.348, 8.243, 6.292], [2.071, 10.156, 7.209], [5.714, 8.797, 8.864], [7.937, 3.423, 7.284], [9.956, 2.7, 10.449], [8.584, 0.428, 7.534], [2.677, 1.254, 10.466], [3.99, 3.976, 10.273], [1.089, 6.89, 11.658], [6.418, 3.913, 7.107], [10.377, 4.962, 6.573], [2.784, 7.264, 5.682], [4.732, 7.503, 10.743], [-0.088, 8.013, 11.823], [7.543, 1.742, 10.772], [6.717, 10.342, 15.341], [0.256, 6.779, 8.904], [4.642, 0.045, 12.537], [8.031, 6.973, 11.724], [2.973, 2.084, 6.986], [9.447, 7.609, 9.473], [0.846, 8.879, 5.34], [2.473, 7.685, 11.925], [8.918, 4.305, 6.329], [6.716, 1.048, 14.257], [2.772, 0.329, 24.416], [9.392, 7.327, 22.953], [5.258, 2.077, 22.653], [8.168, 5.302, 20.337], [5.256, 5.576, 22.66], [4.09, 7.16, 20.882], [1.523, 9.405, 16.176], [0.665, 9.401, 19.01], [6.42, 4.917, 17.044], [7.065, 3.498, 19.604], [0.007, 9.075, 22.661], [4.444, 2.618, 18.434], [0.004, 5.578, 22.666], [7.6, 9.989, 17.151], [0.756, 6.989, 17.474], [1.479, 2.078, 24.045], [7.488, 6.692, 17.475], [8.02, 3.826, 24.422], [7.981, 2.082, 22.457], [6.298, 8.268, 17.171], [9.104, 5.741, 18.58], [2.734, 2.084, 22.461], [3.647, 8.761, 18.783], [9.392, 3.827, 22.95], [3.31, 2.024, 20.117], [-0.414, 1.894, 18.56], [8.003, 1.679, 19.378], [5.385, 4.399, 18.745], [5.257, 9.076, 22.658], [9.242, 0.782, 20.726], [7.763, 1.606, 17.342], [2.732, 9.075, 22.464], [2.77, 3.826, 24.419], [7.978, 5.576, 22.465], [1.478, 5.576, 24.05], [2.401, 9.427, 20.195], [1.529, 7.197, 20.215], [-0.212, 7.556, 19.248], [1.478, 9.075, 24.048], [-0.289, 8.127, 16.201], [8.02, 0.33, 24.412], [8.019, 7.327, 24.423], [6.727, 9.075, 24.046], [9.15, 7.075, 20.814], [9.395, 0.327, 22.944], [5.579, 3.826, 24.471], [2.729, 5.576, 22.463], [6.729, 2.078, 24.042], [2.769, 7.326, 24.418], [4.145, 0.328, 22.947], [5.582, 0.329, 24.471], [0.329, 3.825, 24.477], [0.255, 2.151, 20.495], [6.727, 5.576, 24.048], [4.203, 3.953, 20.709], [0.773, 0.438, 17.465], [0.332, 0.328, 24.471], [0.329, 7.329, 24.481], [5.579, 7.327, 24.474], [2.59, 0.677, 18.576], [4.106, 0.222, 20.78], [3.607, 5.498, 18.482], [4.141, 3.826, 22.946], [7.981, 9.073, 22.463], [1.755, 3.43, 19.861], [1.594, 0.748, 20.749], [0.007, 2.079, 22.658], [4.142, 7.325, 22.947], [9.463, 3.783, 20.815], [2.901, 5.72, 20.385], [6.527, 6.111, 19.41], [6.963, 2.554, 14.713], [9.551, 10.114, 16.462], [0.716, 4.797, 15.244], [1.076, 4.152, 17.42], [3.815, 1.203, 16.76], [8.778, 8.328, 18.041], [1.894, 9.391, 13.751], [6.152, 7.74, 14.236], [3.171, 7.552, 17.078], [9.274, 5.457, 13.558], [5.003, 4.054, 13.369], [0.493, 7.369, 14.501], [5.776, 8.697, 20.045], [8.451, 7.149, 15.758], [1.095, 5.649, 12.666], [1.669, 1.896, 16.485], [8.213, 3.483, 16.16]]}, "run_times": ["melt and quench of 2 cells with the learned potential PET-MAD, 64 runs (160 atoms): 2,044 to 4,398 s each on 4 vCPUs (AMD EPYC, Intel Xeon).", "r²SCAN relaxation, 128 runs (160 atoms): 132 to 1,260 s each on 16 vCPUs (AMD EPYC, Intel Xeon).", "HSE06 single point, 4 runs (160 atoms): 402 to 963 s each on 16 vCPUs (AMD EPYC, Intel Xeon)."]}